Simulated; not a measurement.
{"formula": "PbSe", "space_group": "Cmcm", "property": "band gap under pressure", "method": {"name": "r²SCAN+rVV10, from cells of slightly less and more volume with the shape and atoms relaxed, at 0 K", "program": "dft", "known_error": "In our tests of r²SCAN on nine mostly stiff crystals without moments, the gap's dE/d ln V was on average 1.0 eV from the measured one and its dE/dP 7 meV per GPa, though a soft crystal's error per GPa can be many times that."}, "notes": ["Its molecules, chains or layers are only weakly bound to one another, so the modulus, and any slope per GPa, is rough.", "The slopes leave out spin–orbit coupling, which can change them.", "The remaining notes are on the crystal's structure and ground state.", "A real form can lie above another if it is made at high pressure or temperature. DFT can also misrank two forms, as r²SCAN puts rutile above anatase, and hcp Co above bcc.", "Without spin–orbit coupling, the gap in r²SCAN+rVV10 of a compound of Pb, Bi or Po can be far wider than the real one, as it is in PbTe and Bi₂Te₃.", "With spin–orbit coupling a gap in r²SCAN+rVV10 is usually too narrow, so it needn't be nearer the real one than the gap without."], "caution": "Some of these results are doubtful; see the notes after them.", "values": {"gap_slope_with_pressure_meV_per_GPa": -42.5, "gap_slope_with_log_volume_eV": 1.52, "least_direct_gap_slope_with_log_volume_eV": 1.47, "hydrostatic_bulk_modulus_GPa": 35.8}, "measured": ["Measured on PbSe (Fm-3m): bulk modulus 54.1 GPa.", "Measured on PbSe (Fm-3m): bulk modulus 50 GPa.", "Measured on PbSe (Fm-3m): bulk modulus 54.1 GPa (298 K).", "Measured on PbSe (Fm-3m): pressure slope of the gap -91 meV/GPa (295 K, direct gap, optical absorption edge).", "Measured on PbSe (phase not stated): pressure slope of the gap -82 meV/GPa (77 K, laser emission under pressure).", "Measured on PbSe (Fm-3m): pressure slope of the gap -91 meV/GPa (conduction minimum at L)."], "structure": {"cell": {"a": 4.276, "b": 11.997, "c": 4.432}, "sites": [["Pb", "4c", 0, 0.1284, 0.25], ["Se", "4c", 0, 0.3624, 0.25]], "relaxed_in": "r²SCAN+rVV10", "starting_structure": "a calculated one from the Materials Project"}, "ground_state": {"method": "r²SCAN+rVV10", "program": "dft", "energy_above_hull_meV_per_atom": 35, "band_gap_eV": 1.16, "band_gap_with_spin_orbit_eV": 0.69, "magnetic_order": "none"}, "notes_on_the_results": {"notes": ["With 2% less and more volume (steps of 0.02 in ln V), and the shape and atoms relaxed, the pressure changes by +0.77 and −0.66 GPa, which is a bulk modulus of 35.8 GPa. Each 1% of volume changes a by 0.28%, b by 0.56% and c by 0.16%.", "The r²SCAN+rVV10 gap changes by −28 meV when squeezed and by +33 meV when stretched, so dE/d ln V is 1.52 eV and dE/dP is −42.5 meV per GPa.", "The least direct gap changes by −28 meV when squeezed and by +31 meV when stretched, so its dE/d ln V is 1.47 eV and its dE/dP is −41.0 meV per GPa.", "In this method a strain lowers the structure's energy, so it is mechanically unstable, and these results are for it with its symmetry kept.", "The remaining notes are on the crystal's structure and ground state.", "The crystal lies 35 meV per atom above another structure of this formula, a measured one (COD 9011360) in space group Fm-3m."]}, "run_times": {"this_property": ["r²SCAN+rVV10 relaxation in a fixed cell, 6 runs (4 atoms, 420 k-points, 3 steps): 8 to 11 s each on 16 vCPUs (AMD EPYC), summing to 53 s.", "r²SCAN+rVV10 single point with band energies, 3 runs (4 atoms, bands at 66 k-points): from 9 s (100 k-points) to 9 s (72 k-points) on 4 vCPUs (Intel Xeon), summing to 27 s.", "Together these used 16 vCPU-minutes."]}}